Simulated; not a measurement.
{"conductor": "Al (fcc)", "boundary": "Σ75 (7-51)[11-2] symmetric tilt boundary", "disorientation_deg": 23.1, "series": ["The resistance of grain boundaries in Al (fcc): symmetric tilt about [11-2]", "The resistance of the Σ75 (7-51)[11-2] symmetric tilt boundary in cubic conductors"], "method": "Landauer transmission at zero bias between two semi-infinite perfect crystals, from plane-wave PAW DFT in our DFT code, in r²SCAN, PBEsol and LAK (the meta-GGA of Lebeda, Aschebrock and Kümmel), all on one structure. The junction's potential comes from a slab of 110 atoms, with about 15 Å or more of each crystal, k-points that span 38 Å or more, a Gaussian smearing of 0.1 eV and no search for lower electronic states. Each crystal's potential comes from a bulk run of its own. The plane waves fade out smoothly around 300 eV in r²SCAN, 300 eV in PBEsol and 570 eV in LAK. The conductance per area, G, is averaged over the electrons' energies at 300 K, with the atoms at rest, and is summed over 1,535 inequivalent k-points in r²SCAN, which the program refined. With G₁ and G₂ the perfect crystals' ballistic conductances, the specific resistance is 1/G − (1/G₁ + 1/G₂)/2, a formula that takes the arriving electrons' directions to be randomised. 1 fΩ m² is 10⁻¹⁵ Ω m². In r²SCAN, PBEsol and LAK we left out the program's second self-consistent run, at 300 K and on refined k-points.", "structure_found_by": "The clean boundary is flat, ordered and at 0 K. 919 trials on interatomic potentials, ranked by the learned potential PET-MAD, proposed its forms. r²SCAN relaxed the best in a periodic bicrystal, whose boundaries are about 14 Å apart, and this is the lowest that ended soundly, or the simplest that ties with it. It was then set between two perfect crystals at r²SCAN's lattice, which were held at the offset of that bicrystal's grains, and r²SCAN relaxed the 21 Å between them again, in a slab with about 7 Å or more of each.", "tests": "On 15 ordered grain boundaries in 11 conductors, 25 Å of each crystal in the slab changed the resistance by at most 0.5%. Relaxing a region about 10 Å thicker around each of those boundaries changed its resistance by at most 2%. As a second code, SIESTA with TBtrans repeated 200 of our smaller ordered boundaries in PBEsol, on the same structures and by the same formula. Of those, 95 had a guest, and 183 were drawn at random. It gave no result on 2 more. Our DFT code's whole resistance differed from SIESTA's by a median 1.3%, and by at most 20%.", "lab_check": "This method missed its lab check. As a share of what measured polycrystals show for each boundary crossed, which is itself uncertain by up to twofold, the median resistance of clean coincidence boundaries was about 90% in Al, 20% in Cu and 20% in Ni. Against less certain measurements it was about 50% in Au and 80% in Mo. Aluminium's coherent twin resisted 9 times as much as in its one measurement, in each of two programs. Earlier studies by this method missed too, as real boundaries in bulk metals resisted more than the calculated ones.", "results": {"r²SCAN": {"specific_resistance_fOhm_m2": 0.365, "conductance_per_fOhm_m2": 0.9192, "perfect_crystal's_ballistic_conductance_per_fOhm_m2": 1.38, "percent_of_channels_reflected": 33.5, "program's_estimate_of_the_k_sum's_error_in_the_conductance_percent": 0.6}, "PBEsol": {"specific_resistance_fOhm_m2": 0.318, "conductance_per_fOhm_m2": 1.0, "perfect_crystal's_ballistic_conductance_per_fOhm_m2": 1.47, "percent_of_channels_reflected": 31.8, "program's_estimate_of_the_k_sum's_error_in_the_conductance_percent": 0.6}, "LAK": {"specific_resistance_fOhm_m2": 0.376, "conductance_per_fOhm_m2": 0.8975, "perfect_crystal's_ballistic_conductance_per_fOhm_m2": 1.35, "percent_of_channels_reflected": 33.7, "program's_estimate_of_the_k_sum's_error_in_the_conductance_percent": 0.6}}, "range_across_methods_as_percent_of_their_mean": 16.5, "resistivity_that_one_such_boundary_across_a_line_every_10_nm_would_add_uOhm_cm": {"r²SCAN": 3.65, "PBEsol": 3.18, "LAK": 3.76}, "copper_calculated_likewise": {"boundary": "Σ75 (7-51)[11-2] symmetric tilt boundary", "specific_resistance_fOhm_m2": {"r²SCAN": 0.0891, "PBEsol": 0.0888, "LAK": 0.0923}, "this_boundary's_over_that": {"r²SCAN": 4.1, "PBEsol": 3.6, "LAK": 4.1}}, "the_boundary": {"about": "In r²SCAN, for the clean boundary in the periodic bicrystal. A bond joins atoms within 3.41 Å. An atom is disturbed if its neighbours lie, as a root mean square, over a tenth of the shortest bond from their places in either grain.", "lattice_constants_A": [3.995, 3.995, 3.995], "energy_J_m2": 0.559, "excess_volume_A3_per_A2": 0.31, "repeat's_area_A2": 34.5, "the_boundary's_plane_is": "a glide plane", "disturbed_atoms_per_nm2": 28.9, "net_bonds_missing_per_nm2": 2.9, "shortest_distances_A": {"bicrystal": {"Al–Al": 2.63}, "bulk": {"Al–Al": 2.82}}}, "its_electrons": {"method": "r²SCAN", "percent_reflected_at_0.15_eV_below_the_Fermi_level_at_it_and_0.15_eV_above": [32, 34, 33]}, "structure": {"repeat_in_the_plane_A": [[4.8924, 0.0, 0.0], [-2.4462, 7.0616, 0.0]], "lower_crystal": {"fills_the_heights_below_A": 3.845, "vectors_A": [[-4.8924, 0.0, 0.0], [-2.4462, -7.0616, 0.0], [1.6308, 2.2597, 0.4613]], "atoms_A": [["Al", 0.408, 5.932, 6.843]]}, "atoms_between_A": [["Al", 0.407, 6.49, 4.08], ["Al", -0.415, 1.687, 4.563], ["Al", 1.216, 3.939, 5.016], ["Al", -2.043, 6.202, 5.461], ["Al", 2.022, 1.39, 5.948], ["Al", -1.233, 3.649, 6.398], ["Al", 0.398, 5.919, 6.829], ["Al", 4.466, 1.104, 7.349], ["Al", 1.214, 3.362, 7.781], ["Al", 2.85, 5.643, 8.194], ["Al", 2.011, 0.82, 8.764], ["Al", 3.662, 3.069, 9.171], ["Al", 0.416, 5.369, 9.55], ["Al", 4.429, 0.542, 10.21], ["Al", 1.217, 2.784, 10.567], ["Al", 2.89, 5.098, 10.878], ["Al", 1.914, 0.298, 11.719], ["Al", 3.654, 2.543, 11.984], ["Al", 0.484, 4.868, 12.189], ["Al", 4.268, 0.144, 13.326], ["Al", 1.2, 2.399, 13.421], ["Al", 2.963, 4.748, 13.496], ["Al", 0.517, 4.748, 14.799], ["Al", 3.646, 2.399, 14.874], ["Al", 1.822, 0.144, 14.969], ["Al", 2.93, 4.868, 16.106], ["Al", 1.207, 2.543, 16.311], ["Al", 4.361, 0.298, 16.576], ["Al", 0.444, 5.098, 17.417], ["Al", 3.663, 2.784, 17.729], ["Al", 1.982, 0.542, 18.085], ["Al", 2.862, 5.369, 18.745], ["Al", 1.216, 3.069, 19.124], ["Al", 4.457, 0.82, 19.531], ["Al", 0.403, 5.643, 20.101], ["Al", 3.66, 3.362, 20.514], ["Al", 2.02, 1.104, 20.946], ["Al", -2.048, 5.919, 21.466], ["Al", 1.214, 3.649, 21.897], ["Al", -0.424, 1.39, 22.347], ["Al", 0.403, 6.202, 22.834], ["Al", -1.23, 3.939, 23.279], ["Al", 2.031, 1.687, 23.732], ["Al", -2.039, 6.49, 24.215]], "upper_crystal": {"fills_the_heights_above_A": 24.45, "vectors_A": [[4.8924, 0.0, 0.0], [2.4462, 7.0616, 0.0], [-1.6308, -2.2597, 0.4613]], "atoms_A": [["Al", 2.039, 1.13, 20.991]]}}, "run_times": ["r²SCAN relaxation between two leads, in our DFT code (74 atoms): 12 s on one H100.", "r²SCAN transmission in our DFT code (110 atoms): 58 s on one H100.", "PBEsol transmission in our DFT code (110 atoms): 58 s on one H100.", "LAK transmission in our DFT code (110 atoms): 99 s on one H100."]}